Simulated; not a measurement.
{"formula": "Na2InCrO4", "space_group": "P2/m", "property": "altermagnetism and spin splitting", "method": {"name": "r²SCAN+U (U = 1 eV on Cr)", "program": "dft", "known_error": "Its classing of a given order agreed with a second analysis for all 137 antiferromagnets in our tests, so it is as sure as the calculated order and structure."}, "notes": ["The remaining notes are on the crystal's structure and ground state.", "In our tests on oxides, the gap in r²SCAN with a U missed measured ones by 0.5 eV on average, and was about as often too wide as too narrow.", "r²SCAN+U can choose the wrong magnetic order, or give one to a crystal that really has none."], "values": {"is_altermagnet": false, "largest_spin_moment_within_a_sphere_μB": 2.52}, "structure": {"cell": {"a": 5.415, "b": 3.117, "c": 5.663, "beta": 108.69}, "sites": [["Na", "1a", 0, 0, 0], ["Na", "1e", 0.5, 0.5, 0], ["In", "1f", 0, 0.5, 0.5], ["Cr", "1g", 0.5, 0, 0.5], ["O", "2m", 0.2547, 0, 0.7097], ["O", "2n", 0.2831, 0.5, 0.2985]], "relaxed_in": "r²SCAN+U (U = 1 eV on Cr)", "starting_structure": "a calculated one from the Alexandria database"}, "ground_state": {"method": "r²SCAN+U", "program": "dft", "energy_above_hull_meV_per_atom": 42, "magnetic_order": "antiferromagnetic"}, "notes_on_the_results": {"notes": ["In the calculated order, spins are parallel out to 3.12 Å, and opposed in all of the Cr–Cr pairs at 5.41 Å and in all at 5.66 Å. The real crystal's pattern can be another.", "It isn't an altermagnet, since a translation takes one spin's atoms to the other's, which makes the two spins' bands the same at every k-point. None of the orders that were searched is one."]}}